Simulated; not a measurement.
{"formula": "TiFeCoZn", "space_group": "Pmmm", "property": "Bader charges", "method": {"name": "r²SCAN, with Bader's analysis of the density", "program": "our DFT code", "known_error": "In our tests on over 100 crystals, our DFT code's and VASP's mean charges of an element differed by 0.01 e in the median, and by about 0.3 e at most, in perchlorates, where our DFT code's match a calculation with all the electrons."}, "notes": ["A Bader charge is not an oxidation state: in a salt it's usually smaller, and in an alloy it also counts how the atoms share the space.", "Our own script averages the atoms' charges, and gives any maximum of the density on a bond between two like atoms of a non-metal or metalloid to those atoms.", "Electrons between the atoms, as in an electride, count as an atom's unless the density has a maximum there.", "The remaining notes are on the crystal's structure and ground state.", "r²SCAN puts the magnetic metals Cr, Fe and Co too low in energy beside many of their compounds, so one that has been made can seem unstable, most of all where that element is among its competing phases.", "r²SCAN can give a metal moments that are too large, or that the real one lacks, and can choose the wrong order."], "structure": {"cell": {"a": 3.203, "b": 4.039, "c": 3.917}, "sites": [["Ti", "1a", 0, 0, 0], ["Fe", "1f", 0.5, 0.5, 0], ["Co", "1d", 0.5, 0, 0.5], ["Zn", "1g", 0, 0.5, 0.5]], "relaxed_in": "r²SCAN", "starting_structure": "a calculated one from the Alexandria database"}, "values": {"mean_charges_e": {"Ti": 1.29, "Fe": -0.35, "Co": -0.65, "Zn": -0.28}, "mean_basin_volumes_Å3": {"Ti": 9.7, "Fe": 13.7, "Co": 14.2, "Zn": 13.2}}, "ground_state": {"method": "r²SCAN", "program": "our DFT code", "energy_above_hull_meV_per_atom": 169, "magnetic_order": "antiferromagnetic"}, "run_times": {"this_property": ["Our DFT code, r²SCAN single point with Bader charges (8 atoms, 900 k-points, spin-polarised): 25 s on 16 vCPUs (Intel Xeon)."]}}